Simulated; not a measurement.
{"formula": "MnFeP4O12", "space_group": "C2/c", "property": "orbital make-up of the electronic states", "method": {"name": "r²SCAN+U (U = 1.7 eV on Mn and 2.5 eV on Fe), with Löwdin's projections of the states", "program": "our DFT code", "known_error": "In our tests on eleven compounds of Cr to Ni, VASP's U, which acts on other orbitals than our DFT code's, gave the d states 1 to 9 points more of the valence edge, in one made the lowest empty state another band's, and moved the d states' centre up by up to 0.4 eV and the anion's p down by up to 0.6 in the five where those were compared, while another choice of orbitals often changes a share by 10 to 60% of itself."}, "notes": ["Our DFT code projects the states on free atoms' orbitals, made orthogonal by Löwdin's method, and our own script averages over energy, so counts and shares are approximate.", "A shell's centre is the mean energy of the middle 80% of its filled states, over all its element's atoms, and its marks are the means around their 10% and 90% points. Its count includes its share of the bonds, so a formally empty shell has one too.", "Energies are from the valence-band top, and states are counted down to −12 eV. A shell may have gaps between its marks, so its centre is a mean and needn't be a level. Weight in a distant band can pull a mark far out, and the centre too.", "The U lowers the filled states of the shell that it acts on and raises the empty ones, so these figures depend on its size.", "The shares of the highest filled and the lowest empty state are means over any states that are degenerate with them. Those within 0.3 eV can differ, since a flatter band nearby can outweigh that state.", "The rest of the states lies in shells that aren't named, such as most elements' outer s, or in no orbital, as between the atoms. Most metals' empty p shells aren't projected on, so their neighbours' counts and shares take in part of that weight.", "The remaining notes are on the crystal's structure and ground state.", "In our tests on oxides, the gap in r²SCAN with a U missed measured ones by 0.5 eV on average, and was about as often too wide as too narrow.", "r²SCAN+U can choose the wrong magnetic order, or give one to a crystal that really has none."], "caution": "Some of these results are doubtful; see the notes after them.", "values": {"filled_shells": {"Mn 3d": {"electrons_per_atom": 5.1, "centre_eV": -2.32, "lower_mark_eV": -5.4, "upper_mark_eV": -0.8}, "Fe 3d": {"electrons_per_atom": 6.2, "centre_eV": -3.07, "lower_mark_eV": -6.2, "upper_mark_eV": -0.2}, "P 3p": {"electrons_per_atom": 1.0, "centre_eV": -7.22, "lower_mark_eV": -10.7, "upper_mark_eV": -3.6}, "O 2p": {"electrons_per_atom": 4.9, "centre_eV": -4.9, "lower_mark_eV": -8.3, "upper_mark_eV": -2.5}}, "shares_within_0.3_eV_of_the_valence_band_top_percent": {"Fe 3d": 94, "O 2p": 4, "the rest": 1}, "shares_within_0.3_eV_of_the_conduction_band_bottom_percent": {"Fe 3d": 93, "O 2p": 2, "P 3p": 2, "the rest": 2}, "shares_of_the_highest_filled_state_percent": {"Fe 3d": 94, "O 2p": 5, "the rest": 1}, "shares_of_the_lowest_empty_state_percent": {"Fe 3d": 92, "O 2p": 2, "P 3p": 2, "Mn 3d": 1, "the rest": 2}}, "structure": {"cell": {"a": 12.066, "b": 8.459, "c": 10.008, "beta": 119.17}, "sites": [["Mn", "4e", 0, 0.5479, 0.25], ["Fe", "4c", 0.25, 0.25, 0], ["P", "8f", 0.0086, 0.232, 0.476], ["P", "8f", 0.194, 0.0043, 0.6977], ["O", "8f", 0.0393, 0.3722, 0.4135], ["O", "8f", 0.0471, 0.2538, 0.9193], ["O", "8f", 0.0826, 0.1183, 0.163], ["O", "8f", 0.1342, 0.1271, 0.5594], ["O", "8f", 0.2031, 0.4207, 0.8183], ["O", "8f", 0.2285, 0.0808, 0.8453]], "relaxed_in": "r²SCAN+U (U = 1.7 eV on Mn and 2.5 eV on Fe)", "starting_structure": "a guess, made by putting other elements into another crystal's structure, and relaxing or resizing it with learned potentials"}, "ground_state": {"method": "r²SCAN+U", "program": "our DFT code", "energy_above_hull_meV_per_atom": 0, "magnetic_order": "antiferromagnetic"}, "notes_on_the_results": {"notes": ["What a shell has below the lowest energy that is counted, as in the 2s bands of N, O and F, is left out, so its count can be short. That limit may run through a band here, so the marks and centres of P 3p may depend on it.", "The remaining notes are on the crystal's structure and ground state.", "The electrons with a U may settle in several states, and this is the lowest that a search found in this cell."]}, "run_times": {"this_property": ["Our DFT code, r²SCAN+U single point with density of states (72 atoms, 3×3×3 k-mesh, 252-point k-mesh for the density of states, spin-polarised): 9.9 min on 16 vCPUs (AMD EPYC)."]}}